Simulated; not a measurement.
{"formula": "Co2FeGa", "space_group": "Fm-3m", "property": "surface energy and work function", "of": {"face": "(1 1 1)", "termination": "half a plane of Ga, with Co at 0.82 Å beneath it as cut"}, "method": {"name": "r²SCAN on a slab", "program": "dft", "known_error": "In our r²SCAN tests on four faces of Fe and Ni, work functions were 0.25 to 1.0 eV too low, and Fe's mean surface energy matched measurement; other magnets' are untested."}, "notes": ["The slab was started in the crystal's magnetic order, and no other was tried at the face.", "The surface stress is rough: in our test on one face of a metal, it went from 0.8 to 1.9 N/m with the mesh and the thickness.", "The moments are sizes, for each element's outermost atoms, however deep those lie. Each is within a sphere whose radius is about 0.4 of its atom's shortest bond, so a change in that bond at the face changes the value by that alone.", "The cut leaves half of one plane on each side, and a face that ends in a whole plane can have very different values.", "The cut breaks 28.7 Co–Ga (2.46 Å), 21.5 Co–Co (2.84 Å), 21.5 Fe–Ga (2.84 Å) and 14.4 Co–Fe (2.46 Å) bonds per nm², for the two new faces together.", "The slab is bare and stoichiometric. A learned potential (PET-OMat) chose its cut and starting positions, from which r²SCAN relaxed it. A reconstruction may have been missed, and no other thickness was tried.", "The remaining notes are on the crystal's structure and ground state.", "r²SCAN can give a metal moments that are too large, or that the real one lacks, and can choose the wrong order."], "structure": {"cell": {"a": 5.671}, "sites": [["Co", "8c", 0.25, 0.25, 0.25], ["Fe", "4a", 0, 0, 0], ["Ga", "4b", 0.5, 0.5, 0.5]], "relaxed_in": "r²SCAN", "starting_structure": "a measured one from the Crystallography Open Database", "slab": {"atoms": 32, "thickness_A": 13.1, "surface_cell": {"a": 4.01, "b": 6.95, "gamma": 90.0}}}, "values": {"surface_energy_J_per_m2": 2.62, "work_function_eV": 4.69, "tensile_surface_stress_averaged_over_directions_N_per_m": 2.0, "outer_atoms_move_out_from_slab_middle_A": {"Ga": -0.09}, "moment_within_spheres_of_topmost_atoms_μB": {"Co": 1.75, "Fe": 2.93}, "their_moment_within_spheres_in_the_crystal_μB": {"Co": 1.32, "Fe": 2.95}}, "ground_state": {"method": "r²SCAN", "program": "dft", "energy_above_hull_meV_per_atom": 0, "magnetic_order": "ferromagnetic"}, "notes_on_the_results": {"notes": ["Another cut of this face gives 2.68 J/m², as the mean of its two sides.", "Another cut of this face gives 2.56 J/m², as the mean of its two sides."]}, "run_times": {"this_property": ["The learned potential PET-OMat, first guess at the structure, which DFT may not use (4 atoms): 11 s on 4 vCPUs (AMD EPYC).", "The learned potential PET-OMat, screening and relaxations of candidate slabs, 3 runs (at most 96 atoms): from 21 s (1 face) to 45 s (7 faces) on 16 vCPUs, summing to 97 s.", "r²SCAN relaxation in a fixed cell, 6 runs (spin-polarised, cell with vacuum): from 3.1 min (16 atoms, 81 k-points, 4 steps) to 23 min (32 atoms, 54 k-points, 6 steps) on 16 vCPUs, summing to 68 min.", "r²SCAN single point, 8 runs (spin-polarised): from 85 s (16 atoms, 196 k-points, cell with vacuum) to 20 min (32 atoms, 112 k-points, cell with vacuum) on 16 vCPUs (AMD EPYC), summing to 55 min.", "r²SCAN single point, 3 runs (4 atoms, spin-polarised): from 2.1 min (3,920 k-points) to 4.3 min (4,620 k-points) on 4 vCPUs (AMD EPYC), summing to 8.7 min.", "Together these used 34 vCPU-hours.", "These runs were for 6 cuts of its faces together."]}}